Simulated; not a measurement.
{"formula": "Y6SbAs3Se2", "space_group": "C2/m", "property": "optical response and colour of a metal", "method": {"name": "r²SCAN+rVV10", "program": "dft", "known_error": "In our tests on 21 metals, its reflectance near 633 nm missed the measured one by 4 percentage points in the median, but by 19 to 28 in copper, TiN and AuAl₂, and in an earlier test by 38 in VN."}, "notes": ["The spectrum is that of independent particles, without local fields or spin–orbit coupling. The free electrons' damping isn't calculated, but taken as 0.1 eV. The transitions between bands are smeared by 0.1 eV, and their lifetimes, which would smooth peaks and dips, are left out.", "A reflectance is a flat surface's at normal incidence, and the colour is that of its mirror reflection in daylight. They and ε are means over polarisations. The film is free-standing and has that mean ε, and the sunlight is AM1.5G. The sphere is far smaller than the wavelength, and a value for a range is a mean over photon energy.", "The lowest plasmon is taken as the first energy at which ε₁ rises through zero with an ε₂ under 2, or under 5 if that zero is sharp. The strongest peak of energy loss can lie far higher. Over 8 eV ε₁ often grazes zero, so the plasmon can be many eV wide, and another zero could have counted. Its energy hasn't been tested against measurement."], "values": {"unscreened_plasma_energy_of_free_electrons_eV": 4.09, "least_unscreened_plasma_energy_over_polarisations_eV": 3.93, "polarisation_of_plasmon_and_onset": "none, as they are those of the mean ε", "lowest_plasmon_eV": 16.38, "interband_onset_eV": null, "reflectance_percent": {"450 nm": 33, "550 nm": 27, "633 nm": 25, "650 nm": 25}, "permittivity_at_633_nm": {"ε1": 6.4, "ε2": 4.5}, "interband_ε2": {"0.5 eV": 3.2, "0.75 eV": 1.1, "1 eV": 0.91, "1.25 eV": 1.7, "1.5 eV": 2.2, "2 eV": 4.3, "3 eV": 8.7, "5 eV": 8.8}, "colour_CIELAB": {"L*": 59, "a*": -1, "b*": -8, "C*": 8}, "sunlight_absorbed_by_an_opaque_piece_percent": 62, "daylight_through_a_10_nm_film_percent": 57, "width_of_hyperbolic_range_eV": 0.0, "absorption_of_a_small_sphere_in_water_um2_per_um3": {"400 to 700 nm": 9.8, "700 to 1350 nm": 16}, "mean_interband_ε2_from_800_to_2500_nm": 1.5}, "structure": {"cell": {"a": 18.053, "b": 4.129, "c": 8.301, "beta": 103.65}, "sites": [["Y", "4i", 0.1642, 0, 0.5903], ["Y", "4i", 0.1713, 0, 0.0774], ["Y", "4i", 0.4981, 0, 0.2614], ["Sb", "2a", 0, 0, 0], ["As", "2c", 0, 0, 0.5], ["As", "4i", 0.3333, 0, 0.1686], ["Se", "4i", 0.3315, 0, 0.6636]], "relaxed_in": "r²SCAN+rVV10", "starting_structure": "a calculated one from the Alexandria database"}, "ground_state": {"method": "r²SCAN+rVV10", "program": "dft", "energy_above_hull_meV_per_atom": 15, "magnetic_order": "none"}, "notes_on_the_results": {"notes": ["The free electrons' plasma energy is 4.09 eV (4.2 along b, 4.1 at 52° from c and 3.9 at 38° from a). The mean ε₁ first rises through zero at 1.27 eV, but with an ε₂ of 2.5 that is too damped to count as a plasmon. With such a loss a zero counts only if its width is under a fifth of its energy, and this one's width is 0.28 eV, which depends on the assumed damping. The lowest zero that is sharp, or has little loss, is the plasmon at 16.38 eV.", "Up to 8 eV, the mean ε₂ of the transitions between bands has a local peak of 9.0 at 4.6 eV. It is already over 1 at 0.3 eV, the lowest energy that is looked at, so no onset is given. But it falls under 1 higher up. Counting only energies below 5 eV, it stays there longest from 0.78 eV, and that stretch ends at 1.05 eV. A clear window, in which it stays under 1 just above the plasmon, is looked for only where the plasmon lies under 5 eV.", "At 633 nm, depending on the polarisation, the reflectance runs from 23 to 27%, a contrast of 3 points by the unrounded values.", "Between 0.5 and 5 eV, a small sphere of it in water absorbs with its most prominent peak at 1.13 eV, where its cross-section for each volume is 42 μm² per μm³ and ε is −4.1 + 2.0i for the polarisation that absorbs most. The sphere's plasmon needs ε₁ near −3.5 and a small ε₂.", "From 6.07 eV to 6.57 eV, ε₁ is negative for one polarisation and positive for another, and that is the widest of several such stretches. But to count as hyperbolic it has to be larger in size than ε₂ in both, and no such range is 0.05 eV wide. Within that stretch it comes nearest at 6.32 eV, where ε is −0.54 + 8.4i along b and 0.30 + 7.3i nearly perpendicular to the ab plane."]}, "run_times": {"this_property": ["r²SCAN+rVV10 single point with independent-particle optics (12 atoms, 240 k-points, 120-point k-mesh for the optics, 195 bands, k·p interpolation between the k-points): 64 s on 16 vCPUs (AMD EPYC)."]}}